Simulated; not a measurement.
{"material": "amorphous C₄₈Si₃₉N₁₃ at 2.506 g/cm³", "family": "covalent amorphous films", "design": {"base": "C", "second": "Si", "second_percent": 39, "third": "N", "third_percent": 13, "fourth": null, "fourth_percent": 0, "packing": 90}, "nominal_atomic_percent": {"C": 48.0, "N": 13.0, "Si": 39.0}, "method": "One cell of this glass, which learned potentials quenched from the melt and DFT then relaxed. One cell's values scatter about the glass's. Springs hindered gas molecules from forming while it was hot, and where there is Si they also hinder any O from bonding to C or H. The density is an input. So fast a quench leaves far more dangling bonds than a real film has, and the composition may really crystallise or unmix. VASP then calculated the cells in r²SCAN+rVV10 at one k-point, without spin. A learned potential proposes how the ions follow a strain or a field, and directions in which it slides are pinned. That can leave one cell's modulus a fifth too high. The moduli are Voigt's averages, an upper bound. Neighbours are counted within 0.4 Å of the sum of their covalent radii but not across four-membered rings, and their means are over the atoms other than hydrogen. The mean bond length averages each kind of bond's median, and leaves out bonds to hydrogen. The formation energy is from the elements' crystals and molecules, with no correction. The electrons' responses are plain r²SCAN's. The spectrum is of independent electrons on a finer mesh, with the empty bands raised by HSE06's shift. The index is at 633 nm, from ε∞ in a finite field, with that spectrum's dispersion.", "check_against_measurements": {"summary": "Against measurements on deposited films, at their measured densities, this method's mean error, and its root-mean-square error in a change, were: Young's modulus 15% high and 31% (9 cases, and 4 with no value); index 31% high and 76% (10 cases, and 7 with no value); dielectric constant κ 4% low and 23% (13 cases, and 1 with no value). Over amorphous materials of all sorts, they were 1% high and 2% for 50 bond lengths, and 1% high and 13% for 53 coordination numbers. The index did no better than predicting no change. No formation energy or thermal conductivity was compared.", "properties": {"Young's modulus": {"bar": "missed, with an error in a change of 31%, against a bar of 22% and 143% for predicting no change", "least_change_taken_as_resolved": "37%"}, "dielectric constant κ": {"bar": "missed, with an error in a change of 23%, against a bar of 15% and 40% for predicting no change", "least_change_taken_as_resolved": "27%"}, "mean bond length": {"bar": "missed, with an error in a change of 2.7% among films, against a bar of 2% and 22% for predicting no change", "least_change_taken_as_resolved": "4%"}, "mean coordination number": {"bar": "missed, with an error in a change of 13% (15% among films), against a bar of 10% and 69% for predicting no change", "least_change_taken_as_resolved": "17%"}}, "failed": {"refractive index": "an error in a change of 76%, against a bar of 3.5% and 18% for predicting no change"}}, "atoms_in_the_cell": {"C": 49, "N": 14, "Si": 40}, "density_g_per_cm3": 2.506, "youngs_modulus_gpa": 202.882, "mean_coordination": 3.515, "mean_bond_length_angstrom": 1.82, "formation_energy_ev_per_atom": 0.175, "pressure_gpa": -7.773, "bulk_modulus_gpa": 115.059, "shear_modulus_gpa": 84.105, "hse06_gap_between_levels_at_gamma_ev": 0.36, "failures": ["It gave no response to a field. Its gap in r²SCAN is under 0.25 eV, which is too narrow for a finite field."], "structure_from_the_learned_potential": {"cubic_cell_side_angstrom": 10.813, "positions_angstrom": {"C": [[10.695, 9.414, 0.613], [6.167, 4.225, 9.434], [4.779, 8.965, 4.452], [8.04, 2.581, 9.59], [7.287, 2.067, 1.76], [9.894, 8.613, 1.413], [5.079, 8.146, 3.341], [8.124, 6.723, 8.6], [0.49, 0.758, 5.912], [1.765, 7.193, 9.868], [6.701, 8.496, 1.144], [7.448, 3.828, 8.97], [4.024, 6.466, 6.074], [0.288, 9.639, 4.562], [2.241, 10.086, 9.481], [0.94, 3.227, 2.355], [1.148, 0.933, 7.041], [0.019, 1.543, 10.558], [5.504, 9.32, 5.643], [3.944, 2.023, 6.588], [1.533, 9.098, 4.379], [5.782, 1.932, 4.268], [9.191, 2.702, 4.107], [8.053, 6.89, 10.189], [10.761, 0.264, 4.812], [5.099, 2.016, 7.284], [6.078, 5.808, 5.325], [8.509, 10.038, 9.356], [5.434, 3.23, 10.327], [6.285, 5.142, 1.947], [7.894, 3.449, 4.189], [4.637, 9.687, 6.814], [2.535, 6.088, 1.55], [8.55, 7.752, 3.774], [6.823, 2.63, 4.846], [4.797, 5.878, 10.565], [10.784, 4.46, 2.086], [0.017, 7.23, 5.851], [10.265, 7.212, 1.548], [3.549, 8.836, 0.325], [5.355, 6.386, 6.412], [7.886, 6.601, 3.961], [2.846, 6.246, 5.589], [5.575, 5.521, 9.383], [3.309, 9.93, 6.517], [7.834, 10.552, 3.54], [3.584, 9.595, 9.847], [1.152, 6.724, 8.752], [9.511, 4.307, 1.156]], "N": [[6.128, 8.427, 8.982], [10.19, 4.308, 9.004], [5.838, 0.478, 9.304], [1.978, 3.901, 7.345], [5.066, 0.052, 1.97], [3.068, 3.499, 4.487], [3.976, 2.722, 1.985], [8.862, 4.967, 6.472], [2.98, 1.91, 9.223], [0.576, 4.524, 5.047], [3.204, 5.007, 1.882], [3.199, 0.756, 3.865], [2.167, 0.826, 1.192], [8.565, 9.141, 6.265]], "Si": [[4.718, 4.257, 1.032], [0.522, 1.491, 1.683], [6.795, 1.51, 6.445], [1.82, 10.031, 7.624], [3.138, 9.978, 4.638], [1.549, 8.88, 10.712], [6.052, 6.455, 3.508], [2.72, 3.589, 2.771], [9.92, 10.712, 10.425], [0.77, 6.227, 2.346], [6.431, 0.888, 2.815], [0.424, 8.04, 7.554], [1.445, 7.228, 4.617], [7.245, 10.085, 5.46], [1.93, 0.998, 10.29], [3.622, 1.029, 2.153], [6.844, 2.249, 0.122], [5.077, 9.754, 8.692], [6.464, 6.541, 0.619], [4.753, 1.934, 9.136], [3.992, 2.016, 4.768], [6.225, 6.825, 8.201], [2.396, 2.241, 7.592], [7.79, 5.134, 5.148], [8.97, 8.58, 7.902], [10.666, 3.64, 3.797], [7.391, 8.666, 10.217], [8.69, 4.97, 8.206], [7.723, 3.785, 2.259], [9.751, 3.134, 10.259], [9.693, 8.447, 5.077], [0.746, 4.973, 8.096], [4.999, 9.123, 1.689], [7.547, 0.831, 8.711], [3.312, 6.948, 0.054], [8.174, 8.962, 2.4], [9.31, 6.105, 0.562], [10.476, 5.476, 6.176], [9.455, 0.96, 3.622], [2.191, 4.425, 5.655]]}}, "structure_relaxed_by_dft": {"cubic_cell_side_angstrom": 10.813, "positions_angstrom": {"C": [[10.633, 9.399, 0.64], [6.173, 4.247, 9.446], [4.793, 8.987, 4.495], [8.036, 2.586, 9.575], [7.295, 2.012, 1.649], [9.849, 8.598, 1.44], [5.119, 8.162, 3.387], [8.132, 6.75, 8.57], [0.518, 0.756, 5.876], [1.746, 7.173, 9.885], [6.694, 8.485, 1.141], [7.449, 3.859, 8.991], [4.025, 6.45, 6.095], [0.332, 9.626, 4.516], [2.208, 10.077, 9.518], [0.926, 3.214, 2.357], [1.129, 0.925, 7.04], [0.023, 1.54, 10.582], [5.515, 9.355, 5.703], [3.965, 2.021, 6.586], [1.571, 9.071, 4.33], [5.771, 1.973, 4.209], [9.201, 2.66, 4.086], [8.051, 6.912, 10.163], [10.751, 0.218, 4.807], [5.135, 2.017, 7.268], [6.083, 5.785, 5.332], [8.531, 10.054, 9.33], [5.416, 3.257, 10.308], [6.269, 5.149, 1.929], [7.921, 3.375, 4.13], [4.638, 9.763, 6.856], [2.511, 6.116, 1.588], [8.538, 7.738, 3.789], [6.844, 2.606, 4.804], [4.777, 5.892, 10.568], [10.734, 4.465, 2.114], [0.028, 7.234, 5.844], [10.216, 7.192, 1.554], [3.554, 8.832, 0.345], [5.349, 6.402, 6.425], [7.91, 6.542, 3.977], [2.842, 6.228, 5.584], [5.595, 5.569, 9.408], [3.292, 9.953, 6.564], [7.814, 10.547, 3.548], [3.592, 9.656, 9.903], [1.186, 6.719, 8.736], [9.475, 4.292, 1.129]], "N": [[6.14, 8.487, 8.987], [10.194, 4.314, 8.998], [5.915, 0.604, 9.462], [1.976, 3.886, 7.341], [5.069, 0.05, 1.96], [3.062, 3.49, 4.483], [3.957, 2.739, 1.954], [8.869, 4.919, 6.46], [2.981, 1.892, 9.204], [0.575, 4.524, 5.046], [3.18, 5.036, 1.912], [3.206, 0.759, 3.866], [2.169, 0.819, 1.196], [8.587, 9.151, 6.256]], "Si": [[4.723, 4.253, 1.029], [0.532, 1.481, 1.702], [6.839, 1.474, 6.433], [1.788, 10.03, 7.662], [3.138, 9.993, 4.651], [1.503, 8.868, 10.755], [6.083, 6.423, 3.524], [2.694, 3.581, 2.771], [9.857, 10.744, 10.501], [0.73, 6.229, 2.388], [6.444, 0.899, 2.786], [0.412, 8.029, 7.558], [1.464, 7.205, 4.598], [7.274, 10.096, 5.457], [1.927, 0.981, 10.284], [3.627, 1.03, 2.154], [6.742, 2.054, 0.004], [5.089, 9.832, 8.781], [6.478, 6.559, 0.613], [4.738, 2.01, 9.105], [4.012, 2.021, 4.764], [6.232, 6.878, 8.19], [2.406, 2.225, 7.561], [7.77, 5.089, 5.141], [8.975, 8.599, 7.901], [10.664, 3.642, 3.788], [7.411, 8.692, 10.227], [8.7, 4.983, 8.19], [7.733, 3.752, 2.172], [9.743, 3.13, 10.271], [9.702, 8.442, 5.05], [0.763, 4.969, 8.092], [5.001, 9.11, 1.716], [7.611, 0.869, 8.65], [3.298, 6.957, 0.078], [8.136, 8.942, 2.44], [9.342, 6.102, 0.484], [10.475, 5.478, 6.176], [9.437, 0.904, 3.629], [2.199, 4.427, 5.656]]}}, "run_times": ["melt and quenches on learned NEPs in LAMMPS, and an anneal on PET-MAD-S 1.6, 6 runs (97 to 103 atoms): 4,354 to 4,769 s each on 4 vCPUs (AMD EPYC).", "r²SCAN+rVV10 relaxation in VASP, 6 runs (97 to 103 atoms): 324 to 557 s each on 16 vCPUs (AMD EPYC).", "a step, with no result, 4 runs: 40 to 82 s each on 16 vCPUs (AMD EPYC, Intel Xeon).", "r²SCAN+rVV10 elastic constants in VASP, 6 runs (97 to 103 atoms): 621 to 1,167 s each on 16 vCPUs (AMD EPYC).", "HSE06 levels in VASP, 4 runs (97 to 103 atoms): 71 to 502 s each on 16 vCPUs (AMD EPYC).", "r²SCAN optical spectrum in VASP, 4 runs (97 to 103 atoms): 554 to 605 s each on 16 vCPUs (AMD EPYC)."]}